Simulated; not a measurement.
{"formula": "Sb2O5", "space_group": "C2/c", "property": "relaxed structure and ground state", "method": {"name": "PBE0", "program": "dft", "in_general": "The crystal is relaxed with density functional theory in a plane-wave PAW code, using PBE0, a hybrid functional with a quarter of exact exchange, with spin. DFT starts from a learned potential's guess (PET-MAD or PET-OMat) where that lies near the starting structure, and from the starting structure too where the guess goes far. A few collinear magnetic orders are tried wherever a moment survives, and the relaxation keeps the starting symmetry unless such an order lowers it. All this is at 0 K, for perfectly ordered crystals, without zero-point energy, spin–orbit coupling, a Hubbard U or long-range dispersion forces. Here r²SCAN relaxes each crystal first and searches its magnetic orders. PBE0 then relaxes it again on a coarser k-mesh, and its energy is corrected to the usual mesh by the change that r²SCAN shows between the two. In HSE06, where we tested it, that leaves an error of about 2 meV per atom in an insulator, and up to 20 in a metal. Where both functionals give a crystal no moments and a gap of over 0.15 eV, and r²SCAN shows that the coarser mesh displaces its structure, that is corrected in the same way.", "caveats": ["Here k is in the reciprocal axes of the conventional cell. PBE0 is meant for wide gaps. In our tests, those that it put under 5 eV were 0.5 eV too wide on average, though ZnO's and AgCl's were a little too narrow.", "This is the usual monoclinic Sb₂O₅. An early report has it as cubic."]}, "structure": {"cell": {"a": 12.673, "b": 4.798, "c": 5.439, "beta": 103.7}, "sites": [["Sb", "8f", 0.1383, 0.241, 0.2819], ["O", "4e", 0, 0.416, 0.25], ["O", "8f", 0.1042, 0.0829, 0.9545], ["O", "8f", 0.2028, 0.4218, 0.6227]], "relaxed_in": "PBE0", "starting_structure": "a measured one from the Crystallography Open Database", "before_relaxation": {"space_group": "C2/c", "cell": {"a": 12.646, "b": 4.782, "c": 5.425, "beta": 103.91}, "sites": [["Sb", "8f", 0.1378, 0.2409, 0.2798], ["O", "4e", 0, 0.4194, 0.25], ["O", "8f", 0.1029, 0.0853, 0.949], ["O", "8f", 0.2029, 0.4201, 0.6248]]}}, "values": {"volume_Å3_per_atom": 11.47, "density_g_per_cm3": 6.69, "formation_energy_eV_per_atom": -1.257, "band_gap_eV": 3.15, "least_direct_gap_eV": 3.18, "magnetic_order": "none"}, "measured": ["Measured at an unlisted temperature: a = 12.646 Å, b = 4.782 Å, c = 5.425 Å and β = 103.91° (Jansen, Acta Crystallographica B, 1979; COD 9011205). The relaxed volume is 0.9% larger. In the measured cell, the relaxed fractional coordinates put every atom within 0.04 Å of its measured place."], "notes_on_the_results": {"notes": ["Relaxed Sb₂O₅: space group C2/c, 14 atoms in the primitive cell, 11.47 Å³ per atom, 6.69 g/cm³", "Neighbours: Sb has 6 O at 1.89 to 2.11 Å [SbO₆ octahedron, uneven bonds, angles 77 to 96°]. O1 has 2 Sb at 1.91 Å (128° apart). O2 has 2 Sb at 1.89 and 1.92 Å (139° apart). O3 has 3 Sb (1 at 2.03, 1 at 2.09 and 1 at 2.11 Å). The shortest Sb–Sb distance is 3.24 Å.", "Formation energy: −1.257 eV per atom, from rhombohedral Sb (space group R-3m) and O₂ molecules.", "Magnetism: no moments.", "r²SCAN had relaxed the crystal to 11.53 Å³ per atom.", "Band gap (PBE0): 3.15 eV, indirect, from a point near k = (0.24, 0, −0.15) to Γ. At their nearest, the two edges' k-points lie 0.19 Å⁻¹ apart. The least direct gap is 3.18 eV, at Γ. On this structure r²SCAN's gap is 1.45 eV, and its least direct gap is 1.49 eV. Here k is in the reciprocal axes of the conventional cell. PBE0 is meant for wide gaps. In our tests, those that it put under 5 eV were 0.5 eV too wide on average, though ZnO's and AgCl's were a little too narrow."]}, "run_times": {"this_calculation": ["r²SCAN single point, 3 runs (14 atoms): from 4 s (36 k-points) to 16 s (240 k-points) on 4 vCPUs (AMD EPYC), summing to 31 s.", "r²SCAN single point (14 atoms, 288 k-points): 9 s on 16 vCPUs (Intel Xeon).", "r²SCAN relaxation (14 atoms, 60 k-points, 7 steps): 8 s on 16 vCPUs (AMD EPYC).", "PBE0 relaxation (14 atoms, 36 k-points, 5 steps): 36 s on 16 vCPUs (Intel Xeon).", "r²SCAN single point with band energies (14 atoms, 60 k-points, bands at 135 k-points): 6 s on 16 vCPUs (Intel Xeon).", "r²SCAN single point with band energies (14 atoms, 60 k-points, bands at 15 k-points): 5 s on 4 vCPUs (AMD EPYC).", "PBE0 single point with band energies (14 atoms, 100 k-points, bands at 3 k-points): 41 s on 16 vCPUs (Intel Xeon).", "Together these used 29 vCPU-minutes."]}}